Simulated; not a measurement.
{"formula": "ZrTiSn", "space_group": "I4/mmm", "property": "magnetic ground state among collinear orders", "method": {"name": "r²SCAN", "program": "dft", "known_error": "On metals with no moment on V to Ni or in an f shell in our tests, it told rightly whether a magnet has a net moment or is an antiferromagnet in 4 of 7, gave moments to 7 of 18 that have no magnetic order, and made weak magnets' moments several times too large. Its competing phases and elements may have used any of our builds. Put on one zero, their energies agreed within 0.13 meV per atom in nine of ten, but about one magnetic run in fifty ended in another state."}, "notes": ["The moments are spins alone, and a site's is that within a sphere whose radius is about 0.4 of its atom's shortest bond.", "The values with spin–orbit coupling rest on a further run, with no atom moved and the spins started along c. All the others leave it out.", "r²SCAN can give a metal moments that are too large, or that the real one lacks, and can choose the wrong order."], "caution": "Some of these results are doubtful; see the notes after them.", "structure": {"cell": {"a": 4.036, "c": 15.553}, "sites": [["Zr", "4e", 0, 0, 0.1774], ["Ti", "4c", 0, 0.5, 0], ["Sn", "4e", 0, 0, 0.3679]], "relaxed_in": "r²SCAN", "starting_structure": "a calculated one from the Alexandria database"}, "values": {"magnetic_order": "antiferromagnetic", "kind_of_order_is_decided_in_this_method": true, "net_moment_μB_per_formula_unit": 0.0, "site_moments_μB": {"Zr": [0.04, -0.04], "Ti": [0.85, -0.85]}, "with_spin_orbit": {"sizes_of_spin_moments_μB": {"Ti": 0.85}}, "without_it_on_the_same_k_points": {"sizes_of_spin_moments_μB": {"Ti": 0.85}}, "list_of_orders": [{"order": "the ground state's order (spins opposed in none of the Ti–Ti pairs at 2.86 Å and all at 7.77 Å)", "energy_meV_per_magnetic_atom": -7.8}, {"order": "spins opposed in none of the Ti–Ti pairs at 2.86 Å and half at 7.77 Å", "energy_meV_per_magnetic_atom": -3.6}, {"order": "parallel spins", "energy_meV_per_magnetic_atom": 0}, {"order": "spins opposed in 1/4 of the Ti–Ti pairs at 2.86 Å and all at 7.77 Å", "energy_meV_per_magnetic_atom": 3.5}]}, "ground_state": {"method": "r²SCAN", "program": "dft", "energy_above_hull_meV_per_atom": 6}, "notes_on_the_results": {"notes": ["By their coarse meshes of k-points, the list's energies can be several meV off.", "Another structure of this formula, one from Alexandria in space group P4/nmm, lies 5 meV per atom below the crystal.", "Spins are parallel out to 6.38 Å, and opposed in all of the Ti–Ti pairs at 7.78 Å and in none at 8.07 Å. The spins form alternating (001) layers, 7.8 Å apart.", "This is the lowest state found from 11 collinear starts. The list's distances and energies, per Ti, are from rougher runs with fewer k-points, on the structure relaxed from parallel spins. With the two compared states relaxed and with the full k-points, this state lies 7.3 meV per Ti below parallel spins. The list leaves out further states, from +28 up."]}}